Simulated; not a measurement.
{"formula": "ZrCu7Ga5", "space_group": "Imm2", "property": "electric field gradients and quadrupole couplings", "method": {"name": "r²SCAN", "program": "dft", "known_error": "In our tests on 74 crystals, 83 quadrupole couplings of various elements lay typically 10% from the measured ones, and within 25% four times in five, though small ones can be far off."}, "notes": ["The gradients are for atoms at rest. Vzz is the tensor's principal value of largest size. A coupling is the size of eQVzz/h, for the isotope's tabulated quadrupole moment Q (Stone, IAEA, INDC(NDS)-0833, 2021). A site's number counts its element's sites in the structure's order."], "caution": "Some of these results are doubtful; see the notes after them.", "values": {"sites": {"Zr": {"Vzz_1e21_V_per_m2": -1.25, "asymmetry": 0.36, "isotope": "91Zr", "quadrupole_coupling_size_MHz": 5.33, "highest_NQR_line_MHz": 1.56}, "Cu1": {"Vzz_1e21_V_per_m2": -4.64, "asymmetry": 0.34, "Vzz_axis": "along b", "isotope": "63Cu", "quadrupole_coupling_size_MHz": 24.7, "highest_NQR_line_MHz": 12.6}, "Cu2": {"Vzz_1e21_V_per_m2": -3.55, "asymmetry": 0.51, "Vzz_axis": "at 34° to its shortest bond (to Cu)", "isotope": "63Cu", "quadrupole_coupling_size_MHz": 18.9, "highest_NQR_line_MHz": 9.83}, "Cu3": {"Vzz_1e21_V_per_m2": -3.37, "asymmetry": 0.59, "Vzz_axis": "at 25° to its shortest bond (to Cu)", "isotope": "63Cu", "quadrupole_coupling_size_MHz": 17.9, "highest_NQR_line_MHz": 9.47}, "Ga1": {"Vzz_1e21_V_per_m2": 8.32, "asymmetry": 0.36, "isotope": "69Ga", "quadrupole_coupling_size_MHz": 34.4, "highest_NQR_line_MHz": 17.6}, "Ga2": {"Vzz_1e21_V_per_m2": 5.83, "asymmetry": 0.23, "isotope": "69Ga", "quadrupole_coupling_size_MHz": 24.1, "highest_NQR_line_MHz": 12.2}, "Ga3": {"Vzz_1e21_V_per_m2": 7.49, "asymmetry": 0.89, "isotope": "69Ga", "quadrupole_coupling_size_MHz": 31.0, "highest_NQR_line_MHz": 17.4}, "Ga4": {"Vzz_1e21_V_per_m2": 4.88, "asymmetry": 0.98, "isotope": "69Ga", "quadrupole_coupling_size_MHz": 20.2, "highest_NQR_line_MHz": 11.6}}}, "structure": {"cell": {"a": 4.987, "b": 8.363, "c": 8.48}, "sites": [["Zr", "2a", 0, 0, 0], ["Cu", "2b", 0, 0.5, 0.299], ["Cu", "4d", 0, 0.2724, 0.5017], ["Cu", "8e", 0.2487, 0.2528, 0.7556], ["Ga", "2a", 0, 0, 0.3519], ["Ga", "2a", 0, 0, 0.6643], ["Ga", "2b", 0, 0.5, 0.6869], ["Ga", "4d", 0, 0.3442, 0.0103]], "relaxed_in": "r²SCAN", "starting_structure": "a guess, made by putting other elements into another crystal's structure, and relaxing or resizing it with learned potentials"}, "ground_state": {"method": "r²SCAN", "program": "dft", "energy_above_hull_meV_per_atom": 8, "magnetic_order": "none"}, "notes_on_the_results": {"notes": ["By Löwdin's projections, Cu1's d orbitals hold 9.73 electrons, and dxy + dx²−y² − (dxz + dyz)/2 − dz² is −0.02, with z along the axis of Vzz; Cu2's d orbitals hold 9.72 electrons, and dxy + dx²−y² − (dxz + dyz)/2 − dz² is −0.02, with z along the axis of Vzz; Cu3's d orbitals hold 9.72 electrons, and dxy + dx²−y² − (dxz + dyz)/2 − dz² is −0.02, with z along the axis of Vzz. These counts move charge from anions to cations, so they compare only between sites with like neighbours, and to about 0.03 electron. A positive imbalance makes Vzz more positive, but uneven p orbitals, which aren't counted, often outweigh it.", "At Zr, Ga1, Ga2, Ga3 and Ga4, a coarser mesh of k-points may change the gradient by up to a quarter, or by 0.04 × 10²¹ V/m² where it is small.", "Where the asymmetry is near 1, Vzz's sign and axis say little."]}, "run_times": {"this_property": ["r²SCAN single point with electric field gradients, 2 runs (13 atoms): 19 s (500 k-points) and 67 s (1,215 k-points) on 16 vCPUs.", "r²SCAN single point (13 atoms, 500 k-points): 29 s on 16 vCPUs (AMD EPYC).", "Together these used 31 vCPU-minutes."]}}